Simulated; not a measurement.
{"formula": "Mg2AuInSe4", "space_group": "I-42m", "property": "Bader charges", "method": {"name": "r²SCAN+rVV10, with Bader's analysis of the density", "program": "our DFT code", "known_error": "In our tests on over 100 crystals, our DFT code's and VASP's mean charges of an element differed by 0.01 e in the median, and by about 0.3 e at most, in perchlorates, where our DFT code's match a calculation with all the electrons."}, "notes": ["A Bader charge is not an oxidation state: in a salt it's usually smaller, and in an alloy it also counts how the atoms share the space.", "Our own script averages the atoms' charges, and gives any maximum of the density on a bond between two like atoms of a non-metal or metalloid to those atoms.", "The values leave out spin–orbit coupling."], "caution": "The crystal's structure or ground state is in some doubt; see the notes after the results.", "structure": {"cell": {"a": 6.027, "c": 11.69}, "sites": [["Mg", "4d", 0, 0.5, 0.25], ["Au", "2a", 0, 0, 0], ["In", "2b", 0, 0, 0.5], ["Se", "8i", 0.2478, 0.2478, 0.3719]], "relaxed_in": "r²SCAN+rVV10", "starting_structure": "a calculated one from the Alexandria database"}, "values": {"mean_charges_e": {"Mg": 1.65, "Au": 0.02, "In": 1.15, "Se": -1.12}, "mean_basin_volumes_Å3": {"Mg": 6.8, "Au": 28.1, "In": 20.8, "Se": 37.4}}, "ground_state": {"method": "r²SCAN+rVV10", "program": "our DFT code", "energy_above_hull_meV_per_atom": 84, "magnetic_order": "none"}, "notes_on_the_results": {"notes": ["The remaining notes are on the crystal's structure and ground state.", "At its size, the gap in r²SCAN+rVV10 is typically 20 to 40% too narrow, by our tests, and can be under half the real one."]}, "run_times": {"this_property": ["Our DFT code, r²SCAN+rVV10 single point with Bader charges (8 atoms, 200 k-points): 27 s on 4 vCPUs (AMD EPYC)."]}}